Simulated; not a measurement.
{"formula": "LiAgPuS3", "space_group": "P2_1/m", "property": "magnetic ground state among collinear orders", "method": {"name": "r²SCAN", "program": "dft", "known_error": "On compounds of Ce, Yb and the actinides in our tests, it told rightly whether a magnet has a net moment or is an antiferromagnet in 29 of 41, and gave moments to 30 of 43 that have no magnetic order."}, "notes": ["The moments are spins alone, and a site's is that within a sphere whose radius is about 0.4 of its atom's shortest bond.", "A label such as S1 counts that element's sites, in the structure's order.", "The values with spin–orbit coupling rest on a further run, with no atom moved and the spins started along c. All the others leave it out. A small change in an actinide's spin doesn't show that the coupling matters little.", "A partly filled 5f shell has several states in r²SCAN, and a calculation can end in one that is up to 0.1 eV per atom above the lowest, with another gap and another ranking of the magnetic orders.", "The moments on plutonium are the spins alone, without the orbital moment, which opposes the spin and is usually as large or larger. The real moments on plutonium, and their order, may be quite different, or they may vanish. With five 5f electrons plutonium's real moment is about 1 μB at most, and with six it is zero, so a larger spin here doesn't mean a larger real moment.", "r²SCAN puts the filled 5f levels of plutonium too high and the empty ones too low, so the real gap may be much wider than r²SCAN's."], "caution": "Some of these results are doubtful; see the notes after them.", "values": {"magnetic_order": "antiferromagnetic", "kind_of_order_is_decided_in_this_method": false, "net_moment_μB_per_formula_unit": 0.0, "site_moments_μB": {"Ag": [0.05, -0.05], "Pu": [4.05, -4.05], "S1": [0.11, -0.11], "S2": [0.09, -0.09], "S3": [0.08, -0.08]}, "with_spin_orbit": {"sizes_of_spin_moments_μB": {"Pu": 3.84}}, "without_it_on_the_same_k_points": {"sizes_of_spin_moments_μB": {"Pu": 4.05}}, "list_of_orders": null}, "structure": {"cell": {"a": 6.352, "b": 4.067, "c": 9.869, "beta": 94.99}, "sites": [["Li", "2e", 0.2544, 0.25, 0.4926], ["Ag", "2e", 0.5346, 0.25, 0.2239], ["Pu", "2e", 0.923, 0.25, 0.8199], ["S", "2e", 0.238, 0.25, 0.0323], ["S", "2e", 0.6013, 0.25, 0.6405], ["S", "2e", 0.9156, 0.25, 0.3203]], "relaxed_in": "r²SCAN", "starting_structure": "a calculated one from the Alexandria database"}, "ground_state": {"method": "r²SCAN", "program": "dft", "energy_above_hull_meV_per_atom": 21}, "notes_on_the_results": {"notes": ["A run with spin–orbit coupling can settle in several states, so it was started both afresh and from the saved density of a run without the coupling. The start from the density gives the values with the coupling, since it ended 58 meV per Pu atom below the fresh start, which had a gap of 0.25 eV. These starts can't rule out a still lower state. Each run that read the density was on the DFT code, and its time includes a repeat of the run that saved it.", "The magnetic order is undecided, since the lowest states are too close to rank with confidence. One of them has a net moment of 4.0 μB per formula unit, and the values are for another. Spins are parallel out to 6.35 Å, and opposed in all of the Pu–Pu pairs at 6.79 Å and in none at 7.00 Å. The spins form (001) layers 3.5 to 6.3 Å apart, two up and two down.", "This is the lowest state found from 11 collinear starts. With the full k-points, and relaxed only where that promised a gain, this state lies 0.4 meV per Pu below parallel spins. Relaxing this order promised next to no gain, so its structure is the one to which the parallel start relaxed. In the rougher runs, an opposed order has a gap in r²SCAN that is 0.08 eV wider than parallel spins'.", "The runs that ranked the magnetic orders may have filled the f orbitals differently, so the energies of the first, rougher runs aren't listed."]}}